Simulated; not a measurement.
{"material": "amorphous SiO₂/largely crystalline HfO₂ with an oxide layer of 50% Nd and 50% Sc", "family": "dipole layers between amorphous silica and largely crystalline hafnia", "design": {"dopant": "Sc", "codopant": "Nd", "share": 50}, "added_cations_1e14_per_cm2": {"Nd": 3.63, "Sc": 3.63}, "method": "Learned potentials made this structure. NEP89 quenched the two films, and PET-MAD relaxed them, and then, with every mass set to 25 u, melted the middle of the stack at 5000 K, held it at 3200 K for 4.5 ps, cooled it to 1400 K in 9 ps and then to 100 K, and relaxed it. r²SCAN in our DFT code at 500 eV (PAW, Γ point, dipole correction) then relaxed it for up to 12 steps, towards 0.12 eV/Å. Atoms tagged 0 stayed where the potentials put them, and those tagged 2 moved as one body. The undoped stacks' and crystalline oxides' values were calculated beforehand in our DFT code, with the same PAW files. A threshold shift is the vacuum step of a blank, which is the same stack with a layer of HfO₂, less this stack's. The learned potential is poor for open 4f shells, so it melted La in place of Nd, and only the DFT relaxation tells the two apart. There Nd is trivalent, with its 4f electrons held in the core, so their levels are left out of the gap.", "check_against_measurements": "This method missed its check: for six elements, differences between mean shifts were 0.32 V off, where 0.25 was allowed and predicting no change gives 0.44. That supports a large change's direction, and not its size. The other quantities are unchecked. No measured shift was compared for Nd. Measured with Sc alone, in other stacks: −0.05 V for a whole film of its oxide, with fixed charge taken out (Adachi et al., ECS Transactions 11(4), 157, 2007).", "limits": "There is no silicon channel, gate metal or fixed charge, and the layer was put at the interface by hand. The potentials have no explicit long-range electrostatics. PET-MAD's energies favour large dipoles more than r²SCAN's do, so it probably exaggerates differences between layers. The slab's free faces can set its gap. The melt's height is fixed by an assumed volume for each oxide, which the added thickness mostly repeats.", "note": "This is one small glass. Its step scatters from glass to glass by 0.6 to 1.2 V, depending on the layer, so only the mean of many is a prediction. A state's shares are as our DFT code divides it among the atoms, and another division would give other shares.", "caution": "Some of these results are doubtful; see the notes after them.", "zero_of_the_shifts": "The blank only adds HfO₂ to HfO₂, which should shift nothing, yet its vacuum step lies 0.26 ± 0.05 V from that of the stack with no layer, for an unknown cause. So the zero of these shifts is unsure by about that much, and those from the blank were mostly more negative than the measured ones.", "threshold_shift_of_all_cells_V": {"mean": -0.433, "standard_error": 0.063, "cells": 128, "mean_from_the_stack_with_no_layer": -0.168}, "r2SCAN": {"vacuum_step_hafnia_less_silica_eV": -1.514, "slab_gap_eV": 3.962, "highest_filled_state_shares": {"O": 0.95, "Si": 0.02, "Hf": 0.0, "Sc": 0.0, "Nd": 0.03}, "lowest_empty_state_shares": {"O": 0.38, "Si": 0.0, "Hf": 0.52, "Sc": 0.02, "Nd": 0.08}, "threshold_shift_V": -0.079, "largest_force_left_eV_per_angstrom": 0.108, "dopants": {"Nd": {"effective_coordination_number": 4.68, "oxygen_bond_angstrom": 2.355, "share_of_its_oxygens_on_Si": 0.53, "share_of_its_oxygens_on_Hf": 0.47}, "Sc": {"effective_coordination_number": 4.45, "oxygen_bond_angstrom": 2.062, "share_of_its_oxygens_on_Si": 0.4, "share_of_its_oxygens_on_Hf": 0.67}}, "Si_O_Si_bridges": 40, "oxygens_on_one_Si": 16, "O_O_bonds": 0}, "structure_from_the_learned_potentials": {"cell_angstrom": [10.5, 10.5, 29.0], "elements": "O O O Si O Si O Si O O O Si Si O Si O Si O O Si O O O Si Si O O O Si Si O Si O Si O Si O Si O Si O O Si O Si O O O O Si O O O O O O O O O O Si O Si O Si O O O O O Si O O O O O Hf O Hf Hf Hf Hf O O O O Hf O O Hf O O Hf O O Hf O O Hf O O O Hf O O O O Hf O Hf Hf O O O Hf O Hf O Hf O Hf O O Hf O O O O O O O O O O Hf Hf O Hf O Hf O O Hf O Sc Nd Sc Sc O O O O O O Nd O O O O Sc Nd O O Nd", "tags": "00010110010111000001011011011100011010101001101101001010110000110101000111112111221121212222221222112111212122122211121211122221211211212212211211111111111111111111", "positions_angstrom": [[5.747, 2.725, 7.657], [1.735, 3.892, 5.689], [0.318, 4.396, 7.835], [6.151, 3.215, 9.156], [6.294, 5.914, 7.518], [7.076, 2.363, 11.838], [2.423, 4.29, 9.562], [0.259, 4.372, 6.208], [9.318, 0.576, 5.427], [0.363, 3.907, 14.062], [5.131, 6.697, 5.422], [9.757, 8.501, 11.419], [0.955, 4.83, 9.269], [0.606, 2.113, 12.106], [8.843, 1.992, 6.087], [10.344, 5.91, 5.805], [7.461, 5.685, 8.62], [9.013, 8.357, 6.067], [1.593, 8.544, 7.791], [6.846, 8.045, 10.599], [6.5, 4.325, 5.467], [5.683, 8.874, 9.784], [10.002, 9.49, 12.731], [5.953, 2.95, 6.068], [1.486, 8.022, 9.34], [3.64, 4.941, 11.864], [3.918, 0.04, 8.654], [10.478, 4.089, 10.374], [0.924, 2.453, 13.73], [4.255, 8.938, 9.001], [9.634, 3.344, 5.597], [9.035, 6.769, 6.269], [1.346, 0.962, 8.46], [3.632, 3.943, 10.614], [6.202, 3.354, 12.729], [6.416, 5.857, 5.888], [0.426, 8.818, 10.288], [2.049, 9.017, 6.308], [6.552, 2.13, 10.282], [10.226, 0.905, 8.49], [7.122, 6.574, 9.944], [4.352, 7.884, 7.76], [3.193, 3.701, 6.417], [1.053, 6.461, 9.363], [7.198, 5.534, 16.093], [0.735, 9.336, 5.451], [2.99, 8.42, 9.934], [6.09, 4.384, 16.461], [9.304, 1.963, 7.656], [5.938, 8.683, 13.492], [8.743, 6.346, 7.842], [9.842, 10.011, 7.764], [3.538, 2.37, 11.01], [4.4, 3.028, 5.504], [8.286, 8.798, 10.723], [3.531, 5.275, 6.898], [7.344, 0.888, 12.42], [4.988, 4.17, 9.714], [7.236, 1.981, 5.752], [2.794, 10.474, 6.416], [9.833, 9.723, 6.163], [7.792, 6.409, 5.314], [10.031, 2.635, 10.994], [0.051, 1.299, 14.548], [3.943, 6.858, 6.524], [9.848, 1.353, 10.01], [7.516, 4.09, 8.937], [9.869, 7.011, 11.985], [2.828, 7.73, 5.711], [3.059, 2.506, 7.539], [2.815, 0.906, 7.769], [7.277, 5.684, 14.496], [9.228, 7.873, 17.617], [2.027, 2.732, 19.935], [4.539, 2.316, 17.69], [10.152, 2.53, 17.748], [0.376, 5.421, 23.256], [2.483, 2.08, 13.87], [9.718, 1.07, 16.384], [0.15, 8.752, 18.859], [2.127, 8.085, 22.151], [7.375, 5.422, 23.256], [3.872, 8.33, 17.459], [3.904, 5.361, 18.546], [7.376, 6.674, 21.672], [9.909, 5.427, 18.943], [9.125, 8.085, 22.154], [5.29, 2.97, 20.1], [7.374, 3.95, 21.868], [5.622, 2.834, 22.158], [0.374, 9.2, 21.868], [9.124, 4.274, 23.683], [7.377, 0.169, 23.262], [7.373, 1.423, 21.68], [8.66, 4.912, 16.624], [0.375, 0.168, 23.262], [5.63, 9.522, 23.683], [2.125, 4.272, 23.686], [3.868, 1.6, 19.481], [5.82, 10.135, 16.262], [7.378, 9.203, 21.865], [3.46, 5.81, 15.385], [8.691, 3.876, 18.556], [9.369, 0.043, 19.846], [5.62, 1.466, 23.634], [7.16, 2.424, 18.358], [2.124, 6.714, 23.624], [7.397, 7.194, 19.405], [5.625, 6.717, 23.626], [3.874, 5.421, 23.254], [7.427, 0.402, 19.442], [3.872, 3.948, 21.866], [9.123, 9.52, 23.686], [9.127, 1.464, 23.634], [0.343, 1.445, 19.455], [9.169, 7.901, 20.096], [3.002, 6.424, 17.08], [2.123, 1.462, 23.637], [10.315, 6.234, 16.9], [5.623, 4.276, 23.68], [3.879, 8.935, 19.362], [5.253, 0.097, 19.533], [1.218, 7.662, 17.469], [2.123, 2.831, 22.161], [0.375, 6.673, 21.671], [3.876, 6.674, 21.671], [2.128, 9.519, 23.681], [6.937, 6.976, 16.86], [9.128, 6.715, 23.628], [9.358, 2.771, 20.087], [5.533, 7.825, 20.045], [0.375, 1.421, 21.679], [10.329, 6.804, 14.981], [8.004, 1.59, 15.287], [9.123, 2.833, 22.16], [5.417, 4.052, 18.402], [3.872, 1.422, 21.679], [5.628, 8.085, 22.152], [7.161, 9.046, 18.615], [3.877, 0.169, 23.261], [3.88, 9.201, 21.868], [2.546, 0.066, 19.367], [7.576, 8.978, 16.522], [0.375, 3.948, 21.869], [8.539, 0.205, 13.737], [9.264, 5.278, 13.279], [6.453, 1.528, 16.572], [4.086, 9.142, 15.408], [9.402, 9.649, 15.571], [7.091, 5.166, 19.01], [0.361, 0.032, 17.854], [1.447, 5.161, 17.404], [2.056, 7.987, 19.935], [2.243, 9.2, 14.717], [4.888, 5.152, 13.696], [7.338, 9.073, 14.26], [6.252, 7.855, 12.109], [8.038, 0.376, 17.448], [5.12, 7.677, 14.476], [0.39, 8.68, 14.502], [3.183, 0.694, 12.289], [4.872, 9.927, 13.424], [8.64, 3.05, 11.755], [1.541, 5.278, 19.801]]}, "structure_after_r2SCAN": {"cell_angstrom": [10.5, 10.5, 29.0], "elements": "O O O Si O Si O Si O O O Si Si O Si O Si O O Si O O O Si Si O O O Si Si O Si O Si O Si O Si O Si O O Si O Si O O O O Si O O O O O O O O O O Si O Si O Si O O O O O Si O O O O O Hf O Hf Hf Hf Hf O O O O Hf O O Hf O O Hf O O Hf O O Hf O O O Hf O O O O Hf O Hf Hf O O O Hf O Hf O Hf O Hf O O Hf O O O O O O O O O O Hf Hf O Hf O Hf O O Hf O Sc Nd Sc Sc O O O O O O Nd O O O O Sc Nd O O Nd", "tags": "00010110010111000001011011011100011010101001101101001010110000110101000111112111221121212222221222112111212122122211121211122221211211212212211211111111111111111111", "positions_angstrom": [[5.747, 2.725, 7.657], [1.735, 3.892, 5.689], [0.318, 4.396, 7.835], [6.148, 3.212, 9.146], [6.294, 5.914, 7.518], [7.046, 2.329, 11.779], [2.383, 4.086, 9.564], [0.259, 4.372, 6.208], [9.318, 0.576, 5.427], [0.06, 3.74, 14.004], [5.131, 6.697, 5.422], [9.668, 8.304, 11.304], [0.974, 4.758, 9.273], [0.637, 2.032, 12.036], [8.843, 1.992, 6.087], [10.344, 5.91, 5.805], [7.461, 5.685, 8.62], [9.013, 8.357, 6.067], [1.593, 8.544, 7.791], [6.79, 8.034, 10.514], [6.5, 4.325, 5.467], [5.701, 8.909, 9.683], [9.921, 9.231, 12.645], [5.953, 2.95, 6.068], [1.509, 7.962, 9.32], [3.535, 4.804, 11.844], [3.918, 0.04, 8.654], [10.443, 4.034, 10.35], [0.744, 2.34, 13.698], [4.243, 8.95, 8.982], [9.634, 3.344, 5.597], [9.035, 6.769, 6.269], [1.346, 0.962, 8.46], [3.604, 3.785, 10.618], [6.3, 3.458, 12.625], [6.416, 5.857, 5.888], [0.377, 8.679, 10.24], [2.049, 9.017, 6.308], [6.578, 2.099, 10.22], [10.226, 0.905, 8.49], [7.074, 6.548, 9.926], [4.352, 7.884, 7.76], [3.193, 3.701, 6.417], [1.179, 6.378, 9.347], [6.956, 5.32, 15.908], [0.735, 9.336, 5.451], [2.989, 8.419, 9.928], [5.769, 4.217, 16.127], [9.304, 1.963, 7.656], [5.727, 8.601, 13.324], [8.743, 6.346, 7.842], [9.842, 10.011, 7.764], [3.581, 2.216, 11.03], [4.4, 3.028, 5.504], [8.224, 8.778, 10.659], [3.531, 5.275, 6.898], [7.173, 0.831, 12.336], [4.952, 4.104, 9.724], [7.236, 1.981, 5.752], [2.794, 10.474, 6.416], [9.833, 9.723, 6.163], [7.792, 6.409, 5.314], [10.039, 2.573, 10.959], [-0.157, 1.094, 14.333], [3.943, 6.858, 6.524], [9.829, 1.28, 10.007], [7.516, 4.09, 8.937], [9.65, 6.775, 11.744], [2.828, 7.73, 5.711], [3.059, 2.506, 7.539], [2.815, 0.906, 7.769], [7.105, 5.66, 14.347], [8.989, 7.531, 17.306], [1.77, 2.379, 19.62], [4.28, 1.997, 17.345], [9.953, 2.231, 17.498], [0.097, 4.978, 22.924], [2.294, 1.988, 13.963], [9.506, 0.793, 16.147], [-0.131, 8.394, 18.573], [1.848, 7.642, 21.819], [7.096, 4.979, 22.924], [3.623, 8.054, 17.216], [3.644, 5.016, 18.303], [7.098, 6.231, 21.34], [9.706, 5.044, 18.67], [8.846, 7.642, 21.822], [5.027, 2.601, 19.767], [7.095, 3.507, 21.536], [5.343, 2.391, 21.826], [0.096, 8.757, 21.536], [8.845, 3.831, 23.351], [7.098, -0.274, 22.93], [7.094, 0.98, 21.348], [8.38, 4.621, 16.395], [0.096, -0.274, 22.93], [5.351, 9.079, 23.351], [1.846, 3.829, 23.353], [3.627, 1.253, 19.121], [5.585, 9.84, 16.058], [7.099, 8.76, 21.532], [3.215, 5.721, 15.143], [8.452, 3.54, 18.298], [9.146, -0.399, 19.528], [5.341, 1.023, 23.302], [6.886, 2.172, 17.986], [1.844, 6.271, 23.291], [7.115, 6.85, 19.035], [5.346, 6.274, 23.293], [3.595, 4.978, 22.922], [7.21, 0.066, 19.169], [3.593, 3.505, 21.533], [8.844, 9.078, 23.354], [8.848, 1.021, 23.302], [0.113, 1.061, 19.151], [8.896, 7.488, 19.772], [2.75, 6.166, 16.871], [1.844, 1.019, 23.304], [10.096, 5.878, 16.608], [5.344, 3.833, 23.348], [3.622, 8.612, 19.117], [5.003, -0.24, 19.222], [0.953, 7.388, 17.063], [1.844, 2.388, 21.828], [0.096, 6.23, 21.338], [3.596, 6.231, 21.338], [1.849, 9.076, 23.349], [6.664, 6.708, 16.769], [8.849, 6.272, 23.296], [9.006, 2.286, 19.772], [5.261, 7.462, 19.715], [0.096, 0.978, 21.346], [10.067, 6.504, 14.718], [7.81, 1.32, 15.058], [8.844, 2.391, 21.827], [5.162, 3.727, 18.085], [3.593, 0.98, 21.346], [5.349, 7.642, 21.819], [6.947, 8.753, 18.369], [3.598, -0.274, 22.929], [3.601, 8.758, 21.535], [2.286, -0.274, 19.088], [7.378, 8.721, 16.272], [0.096, 3.506, 21.536], [8.422, 0.0, 13.512], [8.991, 5.099, 13.09], [6.214, 1.228, 16.266], [3.844, 8.887, 15.257], [9.218, 9.383, 15.352], [6.833, 4.799, 18.721], [0.136, -0.301, 17.579], [1.235, 4.86, 17.163], [1.784, 7.57, 19.588], [2.056, 9.065, 14.481], [4.795, 5.126, 13.603], [7.137, 8.95, 14.075], [6.09, 7.804, 11.958], [7.816, 0.081, 17.184], [4.946, 7.524, 14.262], [0.237, 8.39, 14.392], [2.925, 0.619, 12.35], [4.645, 9.82, 13.287], [8.651, 2.926, 11.74], [1.334, 4.869, 19.51]]}, "notes_on_the_results": {"known_limit": "Where our DFT code holds a lanthanide's 4f shell in the core, it uses pslibrary's PAW files with an added f projector. That projector was set by agreement with VASP, so a repeat in VASP isn't wholly independent. "}, "run_times": ["melt and quench of 2 cells with the learned potential PET-MAD, 64 runs (164 atoms): 2,202 to 6,378 s each on 4 vCPUs (AMD EPYC, Intel Xeon).", "r²SCAN relaxation in our DFT code, 128 runs (164 atoms): 132 to 704 s each on 16 vCPUs (AMD EPYC, Intel Xeon).", "HSE06 single point in our DFT code, 4 runs (164 atoms): 435 to 778 s each on 16 vCPUs (AMD EPYC)."]}